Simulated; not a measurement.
{"formula": "Rh2MnAl", "space_group": "Fm-3m", "property": "altermagnetism and spin splitting", "method": {"name": "r²SCAN", "program": "dft", "known_error": "Its classing of a given order agreed with a second analysis for all 137 antiferromagnets in our tests, so it is as sure as the calculated order and structure."}, "notes": ["In the calculated order, spins are opposed in half of the Mn–Mn pairs at 4.25 Å and in all at 6.01 Å. The real crystal's pattern can be another.", "The remaining notes are on the crystal's structure and ground state.", "r²SCAN can give a metal moments that are too large, or that the real one lacks, and can choose the wrong order."], "structure": {"cell": {"a": 6.013}, "sites": [["Rh", "8c", 0.25, 0.25, 0.25], ["Mn", "4a", 0, 0, 0], ["Al", "4b", 0.5, 0.5, 0.5]], "relaxed_in": "r²SCAN", "starting_structure": "a calculated one from the Materials Project"}, "values": {"is_altermagnet": false, "largest_spin_moment_within_a_sphere_μB": 3.88}, "ground_state": {"method": "r²SCAN", "program": "dft", "energy_above_hull_meV_per_atom": 0, "magnetic_order": "antiferromagnetic"}, "notes_on_the_results": {"notes": ["It isn't an altermagnet, since a translation takes one spin's atoms to the other's, which makes the two spins' bands the same at every k-point. None of the orders that were searched is one."]}}